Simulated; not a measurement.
{"formula": "Y3CSb", "space_group": "P4/mbm", "property": "Bader charges", "method": {"name": "r²SCAN, with Bader's analysis of the density", "program": "our DFT code", "known_error": "In our tests on over 100 crystals, our DFT code's and VASP's mean charges of an element differed by 0.01 e in the median, and by about 0.3 e at most, in perchlorates, where our DFT code's match a calculation with all the electrons."}, "notes": ["A Bader charge is not an oxidation state: in a salt it's usually smaller, and in an alloy it also counts how the atoms share the space.", "Our own script averages the atoms' charges, and gives any maximum of the density on a bond between two like atoms of a non-metal or metalloid to those atoms.", "Electrons between the atoms, as in an electride, count as an atom's unless the density has a maximum there.", "The values leave out spin–orbit coupling."], "caution": "The crystal's structure or ground state is in some doubt; see the notes after the results.", "values": {"mean_charges_e": {"Y": 1.54, "C": -2.39, "Sb": -2.21}, "mean_basin_volumes_Å3": {"Y": 17.1, "C": 19.5, "Sb": 44.8}}, "structure": {"cell": {"a": 6.855, "c": 4.926}, "sites": [["Y", "2a", 0, 0, 0], ["Y", "4h", 0.213, 0.713, 0.5], ["C", "2b", 0, 0, 0.5], ["Sb", "2d", 0, 0.5, 0]], "relaxed_in": "r²SCAN", "starting_structure": "a calculated one from the Alexandria database"}, "ground_state": {"method": "r²SCAN", "program": "our DFT code", "energy_above_hull_meV_per_atom": 46, "magnetic_order": "none"}, "notes_on_the_results": {"notes": ["The remaining notes are on the crystal's structure and ground state.", "The crystal lies 46 meV per atom above another structure of this formula, one from OQMD in space group Cmcm."]}, "run_times": {"this_property": ["Our DFT code, r²SCAN single point with Bader charges (10 atoms, 350 k-points): 20 s on 4 vCPUs (AMD EPYC)."]}}